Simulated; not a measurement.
{"reaction": "[Mg(C₂H₃O₂)(H₂O)₅]⁺ ⇌ [Mg(C₂H₃O₂)(OH)(H₂O)₄] + H⁺", "what": "Loss of a proton from Mg(II) with 1 × acetate, at a net charge of +1", "ligand": {"name": "acetate", "as_a_neutral_molecule": "C₂H₄O₂", "SMILES_without_its_movable_protons,_and_with_its_donors_numbered": "[O-:1]C(C)=[O:2]"}, "about": "An equilibrium in water at 25 °C and infinite dilution, of the sort that decides what wet etches, cleans and polishes dissolve and keep in solution. A complex here has one central atom, and is given in its lowest form found, with whatever number of bound waters that has. Ions and ligands are crossed to fill series, so many of these species would really precipitate, polymerise or react further, or form too slowly to be seen, and none of that is considered.", "series": ["Loss of a proton from M(II) with 1 × acetate, at a net charge of +1", "Loss of a proton from Mg(II) with 1 × L, at a net charge of +1", "Loss of a proton from Mg(II) with n × acetate, at a net charge of +2 − n", "Loss of a proton from Mg(II) with 1 × acetate, at a net charge of q"], "method": {"solvent": "There are two models of the water, both inside a continuum. The fuller one gives each solute 12 explicit outer waters, beyond any that are bound to its centre. The other has no outer waters. The continuum has no hydrogen bonds, and hydrates small or highly charged ions too weakly, so without outer waters a reaction that neutralises charge is often too favourable by many powers of ten.", "structures": "The learned potential OrbMol-v2, with a cheap continuum and corrections from DFT, searched the number of bound waters, the donors, the protons' places, the shape and the conformation. The lowest forms were then relaxed in B3LYP-D4 by PySCF, in C-PCM water with SMD's radii, with def2-SVP on H to F, def2-TZVP on heavier atoms (less the main groups' f functions), and diffuse functions on N, chalcogens and halogens. They were ranked by their free energy in ωB97M-V, the main method, less 8 kJ/mol for each bound water, which is our estimate of its gain from outer waters. The lowest was given outer waters, as were any close second and any likely form with one or two more bound waters, which may last only among outer ones. The lowest of those was then taken, by that method and the potential's vibrations, or by DFT's own where those were in doubt. It's used in every method. The model with no outer waters uses the form from which that cluster was begun, which needn't be its own lowest. Except under its clusters, a species is described below as it is with no outer waters.", "outer_waters": "The learned potential searched about 250 arrangements of the outer waters on that form, and B3LYP-D4 relaxed the whole of the likeliest cluster in which the solute keeps its protons and ligands. Its vibrations are from one-sided differences of DFT's forces, less the potential's estimate of their anharmonic error. A solute X has the chemical potential of X(H₂O)₁₂, less that of (H₂O)₁₂ at a twelfth of the liquid's concentration. One minimum so stands for the liquid's many arrangements. Bound waters may come off as it relaxes, which leaves more than 12 outer ones, and those further ones are subtracted at water's own chemical potential. The solute's conformation isn't searched again among the waters, so it may keep an inner hydrogen bond that they would really open. A free ligand, or an ion with only water's ligands, usually has the mean of two or three independent searches. Any CCSD(T) value with outer waters is ωB97M-V's, plus what CCSD(T) changes in the reaction without them, in which each proton is for this counted as H₃O⁺ less H₂O. There is none if a species has another form among the waters.", "free_energies": "All methods share the terms for nuclear motion: a rigid rotor with B3LYP-D4's unscaled harmonic vibrations, from differences of its forces, with Grimme's free-rotor entropy for modes under about 100 cm⁻¹. Small imaginary wavenumbers, which waters' nearly free turns often give, count as real. The terms include the spin's multiplicity and the symmetry number, which for a complex and its clusters is that of its donors on the nearest ideal polyhedron, halved if it's chiral and its ligand isn't. A linear complex has the whole molecule's, if that is larger. Other forms, conformers and orbital degeneracy aren't counted. Solutes are at 1 mol/L, and water is the pure liquid.", "energies": "Final energies are single points by PySCF, in the def2-TZVPD basis with density fitting, in SMD's continuum of water at 25 °C, with SMD18's radii for Br and I and at least 2 Å for each metal. Elements past Kr have def2's scalar-relativistic core potentials, and there is no other relativity, no spin–orbit coupling and no counterpoise correction. The second continuum is C-PCM, with 1.2 times the van der Waals radii (1.32 Å for H, and at least 2.4 Å for metals) and no surface tensions. The values in a vacuum are on the same structures. There most ions with two or more negative charges don't bind their last electrons, which only the basis holds in.", "water": "With outer waters, a water molecule's chemical potential is the step from (H₂O)₁₂ to (H₂O)₁₃, by the means of about 16 searches of each. Without them, it's that of one molecule in the continuum, at 55.34 mol/L.", "protons": "With outer waters, the proton's chemical potential is calculated, as the step from (H₂O)₁₂ to H⁺(H₂O)₁₂. Without them it isn't calculated: its hydration free energy is −1112.5 kJ/mol, which Tissandier and colleagues derived from measurements (as given by Kelly, Cramer and Truhlar, J. Phys. Chem. B 111, 408).", "properties": "Charges, spins and Wiberg's bond orders are of ωB97M-V's orbitals in SMD, in intrinsic atomic orbitals that are built on the free atoms' Hartree–Fock orbitals. The frontier levels are that calculation's too, where the lowest empty one is often a diffuse state, and the dipole is about the centre of mass.", "tests": "Of 464 species that were searched again with twice the starts, 13 came out over 14 kJ/mol lower with outer waters, which is 2.5 powers of ten in a constant, and 13 as much higher. The largest fall was 25 kJ/mol. Of 925 searches of outer waters on ions that had several, 1 ended over 25 kJ/mol above their middle one, or the lower of two. Such a stray is left out, but wouldn't be noticed in a complex with a ligand, which nearly always has only one. In 189 reactions with no outer waters, ωB97M-V/def2-QZVPPD was 2.9 kJ/mol from the main method on average (4.2% of their free energies' mean size). In 189 reactions with no outer waters, ωB97M-V by Psi4 was 0.9 kJ/mol from the main method on average (1.3% of their free energies' mean size).", "runs": "The runs below include those on rival forms, whose warnings needn't apply to the forms that are used."}, "results": [{"model": "with 12 outer waters", "equation": "[Mg(C₂H₃O₂)(H₂O)₅]⁺ ⇌ [Mg(C₂H₃O₂)(OH)(H₂O)₄] + H⁺", "known_error": "Against 183 pKa values of complexes and oxoacids that were measured, or follow from measured constants, ωB97M-V's values with 12 outer waters were 1.6 powers of ten off on average (26% of their mean size), with a mean error of −0.3. The other methods' average misses were: PBE0-D3(BJ) 2.2, r²SCAN-D4 2.6, CCSD(T) 2.1 (on 81). Between like-charged cases that differ only in the ion or the ligand, the 1548 changes were off by 55% of their measured mean size, and 90% of the 1221 of a power of ten or more had the right sign. Within one oxidation state, the 563 changes were off by 80% of their measured mean size, and 85% of the 362 of a power of ten or more had the right sign. The check of ωB97M-V, whose marks were 2 powers of ten, 50% and 85%, was missed. For the 50 with this case's charges, the mean error was −0.1, with a standard deviation of 2.5. For the 5 with this ion, the mean error was −1.9, with a standard deviation of 2.0. Too few have this ligand to give an error for those.", "scatter": "Independent searches of one solute's outer waters scatter by about 6 kJ/mol, which here is a standard deviation of about 1.4 in the value.", "pKa": {"ωB97M-V": 10.5, "PBE0-D3(BJ)": 9.0, "r²SCAN-D4": 8.4}, "agreement": "The 3 methods agree in sign, and span 2.1, or 20% of ωB97M-V's value. They share the structures and the model of the water, whose errors aren't in that spread."}, {"model": "with no outer waters", "equation": "[Mg(C₂H₃O₂)(H₂O)₅]⁺ ⇌ [Mg(C₂H₃O₂)(OH)(H₂O)₄] + H⁺", "known_error": "Against 184 pKa values of complexes and oxoacids that were measured, or follow from measured constants, ωB97M-V's values with no outer waters were 3.7 powers of ten off on average (61% of their mean size), with a mean error of −1.6. The other methods' average misses were: PBE0-D3(BJ) 3.7, r²SCAN-D4 3.6, LC-ωPBE-D3(BJ) 3.8, CCSD(T) 4.3 (on 98). Between like-charged cases that differ only in the ion or the ligand, the 1583 changes were off by 91% of their measured mean size, and 87% of the 1256 of a power of ten or more had the right sign. Within one oxidation state, the 564 changes were off by 118% of their measured mean size, and 85% of the 363 of a power of ten or more had the right sign. The check of ωB97M-V, whose marks were 2 powers of ten, 50% and 85%, was missed. For the 50 with this case's charges, the mean error was −2.6, with a standard deviation of 3.1. For the 5 with this ion, the mean error was −0.4, with a standard deviation of 2.3. Too few have this ligand to give an error for those.", "pKa": {"ωB97M-V": 12.7, "PBE0-D3(BJ)": 16.0, "r²SCAN-D4": 14.5, "LC-ωPBE-D3(BJ)": 16.0}, "agreement": "The 4 methods agree in sign, and span 3.3, or 26% of ωB97M-V's value. They share the structures and the model of the water, whose errors aren't in that spread.", "in_another_continuum": {"ωB97M-V in C-PCM": 13.4}}], "free_energy's_parts_kJ_per_mol": {"ωB97M-V energy in a vacuum": 1038.1, "ωB97M-V SMD solvation": 193.8, "the protons' cited hydration": -1112.5, "B3LYP-D4 nuclear motion, with spin and symmetry": -47.0, "total with no outer waters": 72.4, "ωB97M-V change to the model with outer waters": -12.5, "total with 12 outer waters": 59.9}, "species": [{"species": "[Mg(C₂H₃O₂)(H₂O)₅]⁺", "spin": "singlet", "coordination_number": 6, "shape": "octahedral", "opposite_each_other": ["H₂O and H₂O", "H₂O and H₂O", "H₂O and carboxyl O of C₂H₃O₂"], "bonds_to_the_centre": [{"donor": "carboxyl O of C₂H₃O₂", "B3LYP-D4_lengths_Å": [2.035], "ωB97M-V_bond_orders": [0.12]}, {"donor": "H₂O", "B3LYP-D4_lengths_Å": [2.086, 2.097, 2.099, 2.101, 2.111], "ωB97M-V_bond_orders": [0.1, 0.09, 0.09, 0.09, 0.09]}], "ωB97M-V_charges_e": {"Mg": 1.65, "C₂H₃O₂": -0.81, "H₂O, on average": 0.03}, "most_positive_proton": {"on": "O", "ωB97M-V_charge_e": 0.434, "B3LYP-D4_bond_length_Å": 0.97}, "ωB97M-V_levels_eV": {"highest filled": -10.234, "lowest empty": 0.463}, "ωB97M-V_dipole_D": 14.81, "ωB97M-V_SMD_solvation_energy_kJ_per_mol": -345.3, "B3LYP-D4_zero_point_energy_kJ_per_mol": 450.9, "symmetry_number": 4, "searched": {"relaxations by the learned potential": 352, "constitutions ranked by DFT": 24, "forms that DFT began to relax": 9}, "other_forms": [{"form": "[Mg(C₂H₃O₂)(H₂O)₄]⁺", "spin": "singlet", "shape": "octahedral", "donors": {"carboxyl O of C₂H₃O₂": 2, "H₂O": 4}, "free_energy_above_it_with_no_outer_waters_kJ_per_mol": {"ωB97M-V": 4.0, "PBE0-D3(BJ)": 7.8, "r²SCAN-D4": 9.1, "LC-ωPBE-D3(BJ)": 2.9}}], "B3LYP-D4_harmonic_wavenumbers_cm⁻¹": "11i 30 32 60 68 84 88 101 117 124 138 145 149 161 183 188 209 227 248 259 284 300 307 311 361 381 390 412 477 485 505 517 534 574 625 663 913 992 1025 1047 1343 1403 1426 1463 1547 1573 1577 1582 1584 1604 3009 3042 3123 3160 3761 3765 3766 3767 3815 3835 3837 3840 3842", "B3LYP-D4_atoms_Å": "Mg 0.000 0.000 0.000; O -1.281 1.511 0.463; C -1.157 2.554 1.186; C -2.381 3.430 1.346; O -0.085 2.872 1.770; H -3.146 2.873 1.911; H -2.808 3.659 0.358; H -2.147 4.361 1.878; O 1.529 0.945 1.059; O -1.505 -0.824 -1.206; O 0.724 0.952 -1.725; O -0.589 -1.101 1.702; O 1.180 -1.679 -0.447; H 1.045 1.740 1.446; H 1.933 0.475 1.803; H -1.539 -1.783 -1.348; H -2.421 -0.548 -1.046; H 0.530 0.603 -2.609; H 1.638 1.274 -1.763; H -1.173 -0.653 2.334; H -0.964 -1.989 1.591; H 1.489 -2.245 0.279; H 1.946 -1.568 -1.033", "its_clusters_with_outer_waters": [{"hydrogen_bonds_given_to_the_outer_waters": 9, "hydrogen_bonds_taken_from_them": 5, "ωB97M-V_charge_on_them_e": 0.32, "B3LYP-D4_bonds_to_the_centre_Å": {"carboxyl O of C₂H₃O₂": [2.091], "H₂O": [2.066, 2.093, 2.098, 2.127, 2.127]}, "ωB97M-V_chemical_potential_less_that_with_no_outer_waters_kJ_per_mol": -7.9}], "the_first_cluster's_B3LYP-D4_atoms_Å": "Mg 0.000 0.000 0.000; O -1.280 1.634 0.254; C -1.382 2.457 1.225; C -2.662 3.253 1.333; O -0.464 2.634 2.074; H -3.526 2.574 1.284; H -2.733 3.935 0.471; H -2.693 3.837 2.261; O 1.457 1.146 0.985; O -1.403 -1.141 -1.000; O 0.646 0.746 -1.845; O -0.804 -0.813 1.794; O 1.362 -1.626 -0.152; H 0.917 1.792 1.511; H 2.162 0.767 1.576; H -1.127 -1.896 -1.552; H -2.381 -1.047 -1.042; H 0.587 0.185 -2.659; H 1.545 1.134 -1.840; H -0.561 -0.340 2.625; H -1.797 -0.828 1.786; H 1.300 -2.234 0.626; H 2.320 -1.387 -0.241; O -3.508 -0.714 1.768; H -3.957 -1.488 2.139; H -3.800 -0.670 0.828; O 3.507 0.079 2.355; H 3.048 -0.547 2.967; H 3.810 -0.444 1.588; O 1.944 -1.384 4.069; H 1.563 -2.061 3.465; H 1.258 -0.686 4.113; O -3.094 1.872 -1.753; H -2.397 1.819 -1.048; H -2.615 1.750 -2.587; O 0.791 -3.000 2.122; H 0.014 -2.396 2.075; H 0.443 -3.921 2.159; O 3.956 -0.824 -0.305; H 3.868 0.078 -0.694; H 4.606 -1.294 -0.849; O -0.066 -5.624 2.231; H -0.635 -5.805 2.996; H -0.602 -5.882 1.465; O 0.267 -2.961 -2.282; H 0.803 -2.631 -1.520; H 0.410 -3.917 -2.333; O -0.070 0.664 4.008; H -0.729 0.714 4.717; H -0.201 1.474 3.466; O 3.153 1.688 -1.081; H 3.618 2.533 -1.170; H 2.609 1.750 -0.259; O 0.413 -0.872 -4.030; H 1.206 -0.886 -4.587; H 0.420 -1.730 -3.544; O -4.048 -0.510 -0.929; H -4.770 -0.896 -1.446; H -3.858 0.385 -1.317"}, {"species": "[Mg(C₂H₃O₂)(OH)(H₂O)₄]", "spin": "singlet", "coordination_number": 6, "shape": "octahedral", "opposite_each_other": ["H₂O and H₂O", "H₂O and H₂O", "OH and carboxyl O of C₂H₃O₂"], "bonds_to_the_centre": [{"donor": "carboxyl O of C₂H₃O₂", "B3LYP-D4_lengths_Å": [2.078], "ωB97M-V_bond_orders": [0.1]}, {"donor": "OH", "B3LYP-D4_lengths_Å": [1.964], "ωB97M-V_bond_orders": [0.15]}, {"donor": "H₂O", "B3LYP-D4_lengths_Å": [2.132, 2.136, 2.16, 2.169], "ωB97M-V_bond_orders": [0.08, 0.08, 0.08, 0.08]}], "ωB97M-V_charges_e": {"Mg": 1.64, "C₂H₃O₂": -0.83, "H₂O, on average": 0.02, "OH": -0.9}, "most_positive_proton": {"on": "O", "ωB97M-V_charge_e": 0.428, "B3LYP-D4_bond_length_Å": 0.97}, "ωB97M-V_levels_eV": {"highest filled": -9.83, "lowest empty": 0.598}, "ωB97M-V_dipole_D": 5.15, "ωB97M-V_SMD_solvation_energy_kJ_per_mol": -151.5, "B3LYP-D4_zero_point_energy_kJ_per_mol": 419.8, "symmetry_number": 4, "searched": {"relaxations by the learned potential": 176, "constitutions ranked by DFT": 14, "forms that DFT began to relax": 9}, "other_forms": [{"form": "[Mg(C₂H₃O₂)(OH)(H₂O)₃]", "spin": "singlet", "shape": "octahedral", "donors": {"carboxyl O of C₂H₃O₂": 2, "H₂O": 3, "OH": 1}, "free_energy_above_it_with_no_outer_waters_kJ_per_mol": {"ωB97M-V": -3.0, "PBE0-D3(BJ)": -1.5, "r²SCAN-D4": 1.1, "LC-ωPBE-D3(BJ)": -6.0}}, {"form": "[Mg(C₂H₃O₂)(OH)(H₂O)₂]", "spin": "singlet", "shape": "trigonal bipyramidal", "donors": {"carboxyl O of C₂H₃O₂": 2, "H₂O": 2, "OH": 1}, "free_energy_above_it_with_no_outer_waters_kJ_per_mol": {"ωB97M-V": 3.5, "PBE0-D3(BJ)": 1.4, "r²SCAN-D4": 9.7, "LC-ωPBE-D3(BJ)": -2.9}}], "B3LYP-D4_harmonic_wavenumbers_cm⁻¹": "31i 10 36 43 68 89 104 118 129 140 148 159 163 185 198 213 213 217 292 293 297 310 332 346 372 447 458 467 478 488 500 530 600 632 667 877 956 1021 1047 1344 1401 1423 1468 1536 1573 1574 1577 1601 3040 3124 3159 3440 3581 3764 3765 3811 3812 3839 3840 3840", "B3LYP-D4_atoms_Å": "Mg 0.000 0.000 0.000; O -1.366 1.494 0.470; C -1.768 2.454 -0.262; C -2.834 3.369 0.302; O -1.337 2.650 -1.435; H -2.680 3.531 1.378; H -3.812 2.876 0.175; H -2.860 4.330 -0.230; O 0.910 0.473 1.874; O -1.104 -0.151 -1.861; O 1.147 1.574 -0.934; O 1.227 -1.482 -0.395; O -1.390 -1.343 0.899; H 0.378 0.948 2.532; H 1.329 -0.256 2.358; H -1.288 0.781 -2.101; H -0.615 -0.523 -2.612; H 0.428 2.127 -1.321; H 1.709 1.312 -1.679; H 2.170 -1.275 -0.436; H -1.998 -0.982 1.563; H -1.025 -2.150 1.295", "forms_compared_with_outer_waters": {"about": "Each is from its own search, and as DFT left it. Their free energies are by ωB97M-V and the learned potential's vibrations, and are unsure by about 10 kJ/mol. ", "forms": [{"form": "[Mg(C₂H₃O₂)(OH)(H₂O)₄]", "spin": "singlet", "shape": "octahedral", "donors": {"carboxyl O of C₂H₃O₂": 1, "H₂O": 4, "OH": 1}, "free_energy_kJ_per_mol": 0}, {"form": "[Mg(C₂H₃O₂)(OH)(H₂O)₃]", "spin": "singlet", "shape": "octahedral", "donors": {"carboxyl O of C₂H₃O₂": 2, "H₂O": 3, "OH": 1}, "free_energy_kJ_per_mol": 8}]}, "its_clusters_with_outer_waters": [{"hydrogen_bonds_given_to_the_outer_waters": 7, "hydrogen_bonds_taken_from_them": 6, "ωB97M-V_charge_on_them_e": -0.07, "B3LYP-D4_bonds_to_the_centre_Å": {"carboxyl O of C₂H₃O₂": [2.085], "OH": [2.042], "H₂O": [2.096, 2.108, 2.142, 2.145]}, "ωB97M-V_chemical_potential_less_that_with_no_outer_waters_kJ_per_mol": -27.5}], "the_first_cluster's_B3LYP-D4_atoms_Å": "Mg 0.000 0.000 0.000; O -1.450 1.498 -0.016; C -1.466 2.720 -0.325; C -2.788 3.451 -0.372; O -0.408 3.382 -0.595; H -2.759 4.297 0.333; H -3.626 2.789 -0.120; H -2.935 3.873 -1.378; O 1.076 0.818 1.665; O -0.942 -0.830 -1.693; O 1.117 1.221 -1.285; O 1.294 -1.580 0.019; O -1.358 -0.972 1.342; H 1.009 1.788 1.836; H 0.972 0.359 2.532; H -1.901 -1.021 -1.844; H -0.420 -1.535 -2.127; H 0.823 2.145 -1.116; H 2.106 1.199 -1.343; H 2.211 -1.317 0.174; H -1.551 -0.417 2.148; H -0.911 -1.773 1.697; O 0.531 -2.790 2.151; H 0.650 -3.750 2.134; H 0.919 -2.409 1.280; O 3.746 0.184 1.226; H 2.825 0.476 1.428; H 4.314 0.691 1.826; O -3.966 -1.532 0.652; H -3.024 -1.385 0.915; H -4.177 -2.426 0.958; O -0.529 6.046 -1.151; H 0.382 6.288 -1.372; H -0.493 5.075 -0.960; O 1.211 -2.493 -2.366; H 1.281 -2.211 -1.377; H 1.170 -3.461 -2.371; O 0.805 -0.744 3.918; H 0.789 -1.595 3.414; H 1.538 -0.810 4.547; O -1.581 3.119 3.243; H -0.721 3.351 2.821; H -1.609 3.634 4.063; O -3.614 -1.231 -2.026; H -3.828 -2.051 -2.496; H -3.841 -1.408 -1.077; O 3.800 0.876 -1.453; H 3.784 0.050 -1.992; H 3.903 0.588 -0.517; O 3.594 -1.354 -3.098; H 4.293 -2.015 -2.983; H 2.752 -1.828 -2.875; O 0.777 3.513 1.856; H 0.481 3.615 0.920; H 1.494 4.149 1.995; O -1.743 0.394 3.635; H -1.659 1.371 3.515; H -0.870 0.096 3.963"}], "run_times": ["a search by a learned potential (OrbMol-v2, with a cheap continuum), with single points by B3LYP-D4 in C-PCM water in PySCF, 2 runs (3 to 23 atoms): 18 to 354 s each on 8 vCPUs (AMD EPYC).", "relaxation of the likeliest forms by B3LYP-D4 in C-PCM water, in PySCF, 2 runs (22 to 23 atoms): 677 to 720 s each on 8 vCPUs (AMD EPYC, Intel Xeon).", "a search by a learned potential (OrbMol-v2, with a cheap continuum), with single points and forces by B3LYP-D4 in C-PCM water in PySCF, 2 runs (22 to 26 atoms): 488 to 553 s each on 8 vCPUs (AMD EPYC).", "relaxation of the likeliest forms by B3LYP-D4 in C-PCM water, in PySCF (3 atoms): 17 s on 4 vCPUs (AMD EPYC).", "vibrations by B3LYP-D4 in C-PCM water, in PySCF (3 atoms): 5 s on 4 vCPUs (AMD EPYC).", "def2-TZVPD single points in PySCF, in four functionals in SMD water, and in ωB97M-V also in C-PCM and a vacuum, 9 runs (3 to 23 atoms): 11 to 732 s each on 4 vCPUs (AMD EPYC, Intel Xeon).", "vibrations by B3LYP-D4 in C-PCM water, in PySCF, 5 runs (16 to 23 atoms): 153 to 512 s each on 16 vCPUs (AMD EPYC, Intel Xeon).", "a search of outer waters by a learned potential (OrbMol-v2, with a cheap continuum), 3 runs (55 to 59 atoms): 971 to 1,313 s each on 32 vCPUs (AMD EPYC).", "relaxation with outer waters by B3LYP-D4 in C-PCM water, in PySCF, 3 runs (55 to 59 atoms): 655 to 808 s each on 16 vCPUs (AMD EPYC).", "vibrations with outer waters by B3LYP-D4 in C-PCM water, in PySCF, 6 runs (58 to 59 atoms): 1,602 to 1,969 s each on 32 vCPUs (AMD EPYC).", "def2-TZVPD single points in PySCF, in three functionals in SMD water, 2 runs (58 to 59 atoms): 777 to 922 s each on 32 vCPUs (AMD EPYC, Intel Xeon).", "def2-TZVPD single points in PySCF, in three functionals in SMD water (55 atoms): 1,196 s on 16 vCPUs (AMD EPYC)."]}